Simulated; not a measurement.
{"formula": "V3AuC2", "space_group": "P6_3/mmc", "property": "optical response and colour of a metal", "method": {"name": "r²SCAN", "program": "dft", "known_error": "In our tests on 21 metals, its reflectance near 633 nm missed the measured one by 4 percentage points in the median, but by 19 to 28 in copper, TiN and AuAl₂, and in an earlier test by 38 in VN."}, "notes": ["The spectrum is that of independent particles, without local fields or spin–orbit coupling. The free electrons' damping isn't calculated, but taken as 0.1 eV. The transitions between bands are smeared by 0.1 eV, and their lifetimes, which would smooth peaks and dips, are left out.", "A reflectance is a flat surface's at normal incidence, and the colour is that of its mirror reflection in daylight. They and ε are means over polarisations. The film is free-standing and has that mean ε, and the sunlight is AM1.5G. The sphere is far smaller than the wavelength, and a value for a range is a mean over photon energy. The dip is the lowest clear local minimum from 390 to 750 nm, and its place is only rough.", "The lowest plasmon is taken as the first energy at which ε₁ rises through zero with an ε₂ under 2, or under 5 if that zero is sharp. The strongest peak of energy loss can lie far higher. Over 8 eV ε₁ often grazes zero, so the plasmon can be many eV wide, and another zero could have counted. Its energy hasn't been tested against measurement."], "structure": {"cell": {"a": 2.952, "c": 17.971}, "sites": [["V", "2a", 0, 0, 0], ["V", "4f", "1/3", "2/3", 0.1238], ["Au", "2b", 0, 0, 0.25], ["C", "4f", "1/3", "2/3", 0.5691]], "relaxed_in": "r²SCAN", "starting_structure": "a calculated one from the Open Quantum Materials Database"}, "values": {"unscreened_plasma_energy_of_free_electrons_eV": 3.7, "least_unscreened_plasma_energy_over_polarisations_eV": 3.55, "polarisation_of_plasmon_and_onset": "none, as they are those of the mean ε", "lowest_plasmon_eV": 12.22, "interband_onset_eV": null, "reflectance_percent": {"450 nm": 51, "550 nm": 56, "633 nm": 61, "650 nm": 60}, "permittivity_at_633_nm": {"ε1": -6.6, "ε2": 24}, "dip_in_reflectance": {"wavelength_nm": 400, "reflectance_percent": 41}, "interband_ε2": {"0.5 eV": 63, "0.75 eV": 37, "1 eV": 42, "1.25 eV": 53, "1.5 eV": 40, "2 eV": 22, "3 eV": 11, "5 eV": 12}, "plasmonic_quality_−ε1/ε2_at_633_nm": 0.28, "colour_CIELAB": {"L*": 80, "a*": 4, "b*": 6, "C*": 7}, "sunlight_absorbed_by_an_opaque_piece_percent": 39, "daylight_through_a_10_nm_film_percent": 25, "width_of_hyperbolic_range_eV": 0.0, "absorption_of_a_small_sphere_in_water_um2_per_um3": {"400 to 700 nm": 17, "700 to 1350 nm": 3.7}, "mean_interband_ε2_from_800_to_2500_nm": 46}, "ground_state": {"method": "r²SCAN", "program": "dft", "energy_above_hull_meV_per_atom": 48, "magnetic_order": "none"}, "notes_on_the_results": {"notes": ["The free electrons' plasma energy is 3.70 eV (3.8 across c and 3.6 along c). The mean ε₁ first rises through zero at 0.77 eV, but with an ε₂ of 40 that is too damped to count as a plasmon. The lowest zero that is sharp, or has little loss, is the plasmon at 12.22 eV.", "Up to 8 eV, the mean ε₂ of the transitions between bands has local peaks of 53 at 1.2 eV and 14 at 4.1 eV. It is already over 1 at 0.3 eV, the lowest energy that is looked at, so no onset is given. A clear window, in which it stays under 1 just above the plasmon, is looked for only where the plasmon lies under 5 eV.", "At 633 nm, by axis, ε is −10 + 27i across c and 0.92 + 16i along c. Depending on the polarisation, it reflects 66% across c and 49% along c, a contrast of 17 points.", "Between 0.5 and 5 eV, a small sphere of it in water absorbs with its most prominent peak at 2.93 eV, where its cross-section for each volume is 27 μm² per μm³ and ε is −1.2 + 9.9i for the polarisation that absorbs most. By 5 eV that cross-section has risen further, to 41. The sphere's plasmon needs ε₁ near −3.5 and a small ε₂.", "From 1.92 eV to 2.99 eV, ε₁ is negative for one polarisation and positive for another, and that is the widest of several such stretches. But to count as hyperbolic it has to be larger in size than ε₂ in both, and no such range is 0.05 eV wide. Within that stretch it comes nearest at 2.37 eV, where ε is −3.3 + 15i across c and 3.2 + 15i along c."]}, "run_times": {"this_property": ["r²SCAN single point with independent-particle optics (12 atoms, 675 k-points, 144 bands, k·p interpolation between the k-points): 86 s on 4 vCPUs (AMD EPYC)."]}}